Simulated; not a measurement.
{"formula": "Pd5SbSe", "space_group": "P4/mmm", "property": "optical response and colour of a metal", "method": {"name": "r²SCAN", "program": "dft", "known_error": "In our tests on 21 metals, its reflectance near 633 nm missed the measured one by 4 percentage points in the median, but by 19 to 28 in copper, TiN and AuAl₂, and in an earlier test by 38 in VN."}, "notes": ["The spectrum is that of independent particles, without local fields or spin–orbit coupling. The free electrons' damping isn't calculated, but taken as 0.1 eV. The transitions between bands are smeared by 0.1 eV, and their lifetimes, which would smooth peaks and dips, are left out.", "A reflectance is a flat surface's at normal incidence, and the colour is that of its mirror reflection in daylight. They and ε are means over polarisations. The film is free-standing and has that mean ε, and the sunlight is AM1.5G. The sphere is far smaller than the wavelength, and a value for a range is a mean over photon energy.", "The lowest plasmon is taken as the first energy at which ε₁ rises through zero with an ε₂ under 2, or under 5 if that zero is sharp. The strongest peak of energy loss can lie far higher. Over 8 eV ε₁ often grazes zero, so the plasmon can be many eV wide, and another zero could have counted. Its energy hasn't been tested against measurement."], "values": {"unscreened_plasma_energy_of_free_electrons_eV": 4.56, "least_unscreened_plasma_energy_over_polarisations_eV": 4.16, "polarisation_of_plasmon_and_onset": "across c", "lowest_plasmon_eV": 14.84, "interband_onset_eV": null, "reflectance_percent": {"450 nm": 49, "550 nm": 51, "633 nm": 54, "650 nm": 55}, "permittivity_at_633_nm": {"ε1": -4.3, "ε2": 15}, "interband_ε2": {"0.5 eV": 41, "0.75 eV": 37, "1 eV": 27, "1.25 eV": 27, "1.5 eV": 22, "2 eV": 14, "3 eV": 10, "5 eV": 6.0}, "plasmonic_quality_−ε1/ε2_at_633_nm": 0.28, "colour_CIELAB": {"L*": 77, "a*": 2, "b*": 3, "C*": 3}, "sunlight_absorbed_by_an_opaque_piece_percent": 41, "daylight_through_a_10_nm_film_percent": 31, "width_of_hyperbolic_range_eV": 0.0, "absorption_of_a_small_sphere_in_water_um2_per_um3": {"400 to 700 nm": 20, "700 to 1350 nm": 6.2}, "mean_interband_ε2_from_800_to_2500_nm": 30}, "structure": {"cell": {"a": 4.146, "c": 6.866}, "sites": [["Pd", "1a", 0, 0, 0], ["Pd", "4i", 0, 0.5, 0.277], ["Sb", "1c", 0.5, 0.5, 0], ["Se", "1b", 0, 0, 0.5]], "relaxed_in": "r²SCAN", "starting_structure": "a calculated one from the Alexandria database"}, "ground_state": {"method": "r²SCAN", "program": "dft", "energy_above_hull_meV_per_atom": 79, "magnetic_order": "none"}, "notes_on_the_results": {"notes": ["The free electrons' plasma energy is 4.56 eV (4.7 across c and 4.2 along c). The plasmon is given for light polarised across c, where the crystal conducts best. That polarisation's ε₁ first rises through zero at 2.05 eV, but with an ε₂ of 13 that is too damped to count as a plasmon. The lowest zero that is sharp, or has little loss, is the plasmon at 14.84 eV.", "For light polarised across c, the ε₂ of the transitions between bands is already over 1 at 0.3 eV, the lowest energy that is looked at, so no onset is given. A clear window, in which it stays under 1 just above the plasmon, is looked for only where the plasmon lies under 5 eV.", "At 633 nm, by axis, ε is −1.4 + 13i across c and −10 + 20i along c. Depending on the polarisation, it reflects 49% across c and 65% along c, a contrast of 16 points.", "The absorption of a small sphere of it in water has no strong, clear peak between 0.5 and 5 eV, but rises to 61 μm² per μm³ by 5 eV. The sphere's plasmon needs ε₁ near −3.5 and a small ε₂.", "From 5.73 eV to 6.59 eV, ε₁ is negative for one polarisation and positive for another, and that is the widest of several such stretches. But to count as hyperbolic it has to be larger in size than ε₂ in both, and no such range is 0.05 eV wide. Within that stretch it comes nearest at 5.96 eV, where ε is 1.5 + 5.6i across c and −1.3 + 5.7i along c."]}, "run_times": {"this_property": ["r²SCAN single point with independent-particle optics (7 atoms, 512 k-points, 124 bands, k·p interpolation between the k-points): 85 s on 4 vCPUs (AMD EPYC)."]}}